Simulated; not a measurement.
{"formula": "HgNpSnBr6", "space_group": "P312", "property": "Mössbauer parameters", "of": {"nucleus": "119Sn"}, "method": {"name": "r²SCAN+rVV10", "program": "dft", "known_error": "In our tests its isomer shifts missed 27 measured ones by 0.12 mm/s on average, and its splittings were typically a quarter off, and too large for tin(II)."}, "notes": ["The parameters are for atoms at rest. Velocities are for the γ ray of 23.87 keV. The splitting has the sign of eQVzz, for the excited level's tabulated quadrupole moment Q of −132 mb (Stone, IAEA, INDC(NDS)-0833, 2021).", "The hyperfine field rests on the calculated magnetic order, leaves out its orbital and dipolar parts, and isn't given as a value. At Sb in Pd₂MnSb it was 15% too large (Phys. Rev. C 13, OSTI 7362589).", "The isomer shift is against CaSnO₃ or SnO₂, from the density at the nucleus by a straight line that is fitted to the measured shifts of 27 sites. How well it ranks similar crystals hasn't been tested.", "Spin–orbit coupling is left out, which can move the gradients at and beside Hg, Np and Sn. In our tests it moved some heavy elements' by next to nothing, and Bi's in Bi₂Se₃ by over half.", "The gradients are those of the magnetic state, whose order, uneven filling of the orbitals or slight distortion can give a site a gradient or an asymmetry that the structure's symmetry forbids.", "The remaining notes are on the crystal's structure and ground state.", "A partly filled 5f shell has several states in r²SCAN, and a calculation can end in one that is up to 0.1 eV per atom above the lowest, with another gap and another ranking of the magnetic orders.", "The ground state's moments on neptunium are the spins alone, without the orbital moments that spin–orbit coupling brings. The real moments on neptunium, and their order, may be quite different, or they may vanish.", "r²SCAN puts the filled 5f levels of neptunium too high and the empty ones too low, so the real gap may be much wider than r²SCAN's, as it was by 1.5 to 2 eV in our tests of three dioxides.", "r²SCAN+rVV10 can choose the wrong magnetic order, or give one to a crystal that really has none."], "caution": "The crystal's structure or ground state is in some doubt; see the notes after the results.", "structure": {"cell": {"a": 7.531, "c": 7.118}, "sites": [["Hg", "1a", 0, 0, 0], ["Np", "1d", "1/3", "2/3", 0.5], ["Sn", "1f", "2/3", "1/3", 0.5], ["Br", "6l", 0.0182, 0.3822, 0.274]], "relaxed_in": "r²SCAN+rVV10", "starting_structure": "a calculated one from the Alexandria database"}, "values": {"sites": {"Sn": {"isomer_shift_mm_per_s": 4.15, "quadrupole_splitting_mm_per_s": -0.01, "Vzz_1e21_V_per_m2": 0.159, "asymmetry": 0, "Vzz_axis": "along c", "contact_hyperfine_field_T": null}}}, "ground_state": {"method": "r²SCAN+rVV10", "program": "dft", "energy_above_hull_meV_per_atom": 152, "magnetic_order": "ferromagnetic", "kind_of_order_is_decided_in_this_method": false}, "notes_on_the_results": {"notes": ["At Sn the calculation gives a contact hyperfine field of −17.6 T, counted as positive along the crystal's net spin moment.", "By Löwdin's projections, Sn's valence shell holds 1.95 s and 1.43 p electrons, of which the p orbital along the axis of Vzz holds 0.47 electrons, and the two across it 0.48 each on average. These counts move charge from anions to cations, so they compare only between sites with like neighbours, and to about 0.03 electron. In our tests an imbalance of under 0.2 electron followed the gradient poorly. In a few test crystals an s electron was worth about +3.6 mm/s of shift, and a p electron −0.4.", "The remaining notes are on the crystal's structure and ground state.", "The crystal's relaxation moved far from the starting structure.", "The crystal's strongest bonds, judged by their lengths, formed layers before its relaxation, and now form a three-dimensional network.", "The magnetic order is undecided, since the lowest states are too close to rank with confidence.", "The gap depends on the order: in r²SCAN+rVV10 and on the same k-points, another state, with opposed spins and no net moment, has a gap that is 0.10 eV wider."]}, "run_times": {"this_property": ["r²SCAN+rVV10 single point with electric field gradients (9 atoms, 150 k-points, spin-polarised): 89 s on 16 vCPUs (Intel Xeon).", "r²SCAN+rVV10 single point (9 atoms, 150 k-points, spin-polarised): 51 s on 16 vCPUs (Intel Xeon).", "Together these used 37 vCPU-minutes."]}}